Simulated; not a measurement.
{"fragment": "SiCl2", "formula": "SiCl2", "face": "Mo(110)", "about": "Part of a network of reactions for the thermal atomic layer deposition of Mo on itself. The slab was cut from the crystal at rev-vdW-DF2's lattice (a = 3.149 Å), and is 6.7 Å thick, with its lowest 50% of atoms held. In rev-vdW-DF2's tests of this slab with Cl, CO and an adatom, a finer k-mesh than the energies' moved an energy of adsorption by up to 0.03 eV (1.5%), a wider cell (where the site was the same) by 0.02 eV (0.8%), and more held layers by 0.02 eV (0.9%), where the percentages are of those energies' mean size. ", "method": "Plane-wave PAW DFT. rev-vdW-DF2 made the structures and vibrations, from starts that learned potentials proposed, and r²SCAN+rVV10, optB88-vdW and RPBE are single points on those structures. optB88-vdW is close kin to rev-vdW-DF2, so their agreement shows little, and RPBE has no dispersion, so it binds large fragments too weakly. A star marks what is adsorbed. Each fragment is alone in its cell on a clean face, where a film that grows is crowded and rough. Energies are electronic, with no zero-point energy unless they say so. The slab is Mo64, with its lowest 32 atoms held, in a cell of 1.12 nm² by 22.5 Å, with a dipole correction. Its k-mesh is 2×2 shifted for structures and 3×3 for energies, which are extrapolated from a Gaussian smearing of 0.2 eV. Each energy had a search for lower electronic states. rev-vdW-DF2's also tested for a magnet, and the other methods have spin only where it found one. Free molecules and solids were relaxed in rev-vdW-DF2 too, in cells and meshes of their own, and each method has one cutoff for them and the slab. Atoms count as bonded within 1.22 times the sum of their covalent radii plus 0.1 Å, and hollows of different stacking aren't told apart. Wavenumbers are with the slab held still, so by the reduced mass the stretch of a bond to one of its atoms is too low, by up to about half where that atom is much the lighter.", "search": "The learned potential PET-MAD relaxed 48 starts, which were made by docking it at random sites. It then tried 32 changes to the lowest. Another learned potential relaxed 48 more starts. DFT relaxed 2 of the proposed structures.", "known_errors": ["Against 9 binding energies of H, O and small molecules on Ru, Rh and Ir, derived from measurements, the mean absolute error was 0.33 eV (29% of the mean size) in rev-vdW-DF2, 0.49 (43%) in r²SCAN+rVV10, 0.33 (29%) in optB88-vdW and 0.29 (25%) in RPBE. In rev-vdW-DF2, all of them were too strong. RPBE's error is mostly that of NH₃ and two alkanes, which it binds too weakly or not at all. In rev-vdW-DF2, 7 differences between them of over 0.2 eV (0.61 on average) were 25% off, and 100% had the right sign. So rev-vdW-DF2 missed our pass mark (0.2 eV and 25%, with differences under 50% off and 85% right in sign). Trends between faces are barely tested. No measured case had a halogen, a precursor or a large ligand, or was on Mo or a compound.", "A random 75 early fragments were searched again, about three times as hard and from another seed. In rev-vdW-DF2 that found a state over 0.1 eV lower (3% of a mean formation energy) in 6 of them, by at most 0.8 eV. The larger ones among them had had about 50 to 65 starts on PET-MAD, where later ones have 112."], "first_starts_that_became_something_else_on_PET-MAD": {"SiCl* + Cl*": 22, "2 Cl* + Si*": 19}, "adsorption_energy_eV": {"reaction": "SiCl2(g) → SiCl2*", "rev-vdW-DF2": -3.06, "r²SCAN+rVV10": -3.47, "optB88-vdW": -2.98, "RPBE": -2.12, "range": "1.35 eV, 46% of their mean size (0.49 eV without RPBE)", "signs": "agree"}, "formation_energy_eV": {"reaction": "2 HCl(g) + SiH4(g) → SiCl2* + 3 H2(g)", "rev-vdW-DF2": -3.26, "r²SCAN+rVV10": -3.39, "optB88-vdW": -3.23, "RPBE": -2.2, "range": "1.19 eV, 39% of their mean size (0.16 eV without RPBE)", "signs": "agree"}, "desorption": {"about": "Whole, by detailed balance with an ideal gas, assuming that every collision sticks with no barrier, on 15 sites a nm². It may react sooner. The adsorbate's atoms vibrate harmonically on a rigid slab, with imaginary modes and those under 50 cm⁻¹ raised to that, which understates the entropy of what is loosely bound.", "°C": [200, 300, 400], "rev-vdW-DF2_zero_point_change_on_adsorbing_eV": 0.03, "free_energy_of_adsorption_at_10_Pa_eV": {"rev-vdW-DF2": [-1.77, -1.52, -1.26], "r²SCAN+rVV10": [-2.18, -1.93, -1.67], "optB88-vdW": [-1.68, -1.43, -1.18], "RPBE": [-0.82, -0.57, -0.31]}, "log10_rate_constant_per_s": {"rev-vdW-DF2": [-15.0, -9.5, -5.6], "r²SCAN+rVV10": [-19.3, -13.1, -8.7], "optB88-vdW": [-14.0, -8.7, -5.0], "RPBE": [-4.8, -1.1, 1.5], "range": [14.5, 12.0, 10.2], "range_without_RPBE": [5.3, 4.4, 3.7]}}, "in_rev-vdW-DF2": {"bonded": "Cl to 1 Mo (×2); Si to 3 Mo", "bonds_to_the_slab_Å": {"Cl1–Mo(s)": [2.6], "Si2–Mo(s)": [2.42, 2.67, 2.75], "Cl3–Mo(s)": [2.58]}, "own_bonds_Å": {"Cl1–Si2": 2.29, "Si2–Cl3": 2.22}, "bader_charge_e": -0.69, "bader_charges_e": {"Cl1": -0.66, "Si2": 0.64, "Cl3": -0.68}, "work_function_eV": {"clean": 4.84, "with_it": 4.78}, "d_band_centre_of_the_bonded_atoms_when_clean_eV": -0.21, "largest_move_of_a_slab_atom_Å": 0.1, "wavenumbers_cm-1": "55 75 89 137 147 161 234 282 381", "poses_and_their_eV_above_it_on_the_structures_mesh": [["Cl to 1 Mo (×2); Si to 3 Mo", 0.0], ["Cl to 1 Mo (×2); Si to 3 Mo", 0.12]], "structure_Å": "Cl1 0.00 0.00 2.62; Si2 1.60 -1.51 2.00; Cl3 3.30 -0.24 2.67; Mo(s) 0.32 -0.20 0.05; Mo(s) 1.25 -2.87 0.02; Mo(s) 3.10 -0.21 0.09"}, "run_times": ["a search for a fragment's poses with the learned potential PET-MAD (67 atoms): 130 s on 16 vCPUs (AMD EPYC).", "relaxations with a learned potential, and not DFT (67 atoms): 9 s on one shared H100.", "rev-vdW-DF2 relaxation of a slab, 3 runs (64 to 67 atoms): 29 to 64 s each on 16 vCPUs (AMD EPYC).", "rev-vdW-DF2 single point on a slab, with a search for lower electronic states, 3 runs (64 to 67 atoms): 19 to 242 s each on 16 vCPUs (AMD EPYC).", "r²SCAN+rVV10 single point on a slab, with a search for lower electronic states, 2 runs (64 to 67 atoms): 114 to 123 s each on 16 vCPUs (AMD EPYC).", "optB88-vdW single point on a slab, with a search for lower electronic states, 2 runs (64 to 67 atoms): 37 to 41 s each on 16 vCPUs (AMD EPYC).", "RPBE single point on a slab, with a search for lower electronic states, 2 runs (64 to 67 atoms): 32 to 35 s each on 16 vCPUs (AMD EPYC).", "rev-vdW-DF2 force constants of an adsorbate by finite differences in the DFT code (67 atoms): 189 s on 16 vCPUs (AMD EPYC)."]}